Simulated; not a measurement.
{"formula": "Ca2Pt4Zn3In", "space_group": "P-4m2", "property": "relaxed structure and formation energy", "method": {"name": "r²SCAN", "program": "our DFT code", "known_error": "On alloys and other crystals with few anions or none in our tests, it missed measured formation enthalpies by 0.05 eV per atom and volumes by 1.5% on average. Its competing phases and elements may have used any of our builds. Put on one zero, their energies agreed within 0.13 meV per atom in nine of ten, but about one magnetic run in fifty ended in another state."}, "notes": ["A learned potential took the relaxation's first steps, and DFT finished it. No distortion of lower symmetry was looked for, except any that an order of spins or orbitals brings, so the crystal may be unstable against one.", "The values with spin–orbit coupling rest on a further run, with no atom moved. All the others leave it out. In our tests on six compounds, our DFT code and VASP differed by 0.01 eV per atom on average in the coupling's effect on the formation energy.", "The hull is built from a list of measured and predicted phases of these elements, in the same method. Most of those were relaxed by a learned potential and then loosely by DFT, which in a few left the potential's cell as it was.", "In our tests the cohesive energies of 22 transition metals missed by 0.4 eV per atom on average, and a compound carries its elements' errors in proportion.", "The states at the Fermi level are averaged over about 0.1 eV.", "A label such as Pt1 counts that element's sites, in the structure's order.", "The formation energy is relative to fcc Ca, fcc Pt, hcp Zn and tetragonal In.", "Our list of phases has no other structure of this formula, so none was compared."], "values": {"formation_energy_eV_per_atom": -0.762, "energy_above_hull_meV_per_atom": 52, "cohesive_energy_eV_per_atom": 4.13, "band_gap_eV": 0.0, "states_at_fermi_level_per_eV_per_atom": 0.33, "unenhanced_sommerfeld_coefficient_mJ_per_K2_per_mol_of_atoms": 0.77, "density_g_per_cm3": 10.13, "volume_Å3_per_atom": 19.21, "magnetic_order": "none", "formation_energy_with_spin_orbit_eV_per_atom": -0.731, "band_gap_with_spin_orbit_eV": 0.0, "states_at_fermi_level_with_spin_orbit_per_eV_per_atom": 0.34, "dimensions_of_bonding": 3, "is_polar": false, "nearest_neighbours_Å": {"Pt–Zn": 2.46, "Pt–In": 2.65, "Ca–Zn": 3.17}, "neighbours": {"Ca": "6 Zn (4 at 3.17 and 2 at 3.62 Å), 8 Pt (4 at 3.24 and 4 at 3.29 Å) and 2 In at 3.62 Å", "Pt1 and Pt2": "4 Zn at 2.52 Å, 4 Pt at 2.96 Å and 4 Ca at 3.29 Å [distorted cuboctahedron]", "Pt3": "3 Zn (1 at 2.46 and 2 at 2.65 Å), 2 In at 2.65 Å and 4 Ca at 3.24 Å", "Zn1": "4 Pt at 2.65 Å, 4 In at 2.96 Å and 4 Ca at 3.62 Å [distorted cuboctahedron]", "Zn2": "5 Pt (1 at 2.46 and 4 at 2.52 Å) and 4 Ca at 3.17 Å", "In": "4 Pt at 2.65 Å, 4 Zn at 2.96 Å and 4 Ca at 3.62 Å [distorted cuboctahedron]"}, "lowest_mixture_of_other_formulas": [{"formula": "CaPt2Zn", "space_group": "R-3m", "share_of_atoms": 0.45, "formation_energy_eV_per_atom": -0.917, "structure_is_by_analogy": true}, {"formula": "CaPt2Zn3", "space_group": "P6/mmm", "share_of_atoms": 0.375, "formation_energy_eV_per_atom": -0.729, "structure_is_by_analogy": true}, {"formula": "CaPtIn2", "space_group": "Cmcm", "share_of_atoms": 0.1, "formation_energy_eV_per_atom": -0.824, "structure_is_from": "the Materials Project"}, {"formula": "PtIn2", "space_group": "Fm-3m", "share_of_atoms": 0.075, "formation_energy_eV_per_atom": -0.608, "structure_is_from": "the Materials Project"}], "energy_above_that_mixture_meV_per_atom": 52}, "structure": {"cell": {"a": 4.181, "c": 10.988}, "sites": [["Ca", "2g", 0, 0.5, 0.2314], ["Pt", "1a", 0, 0, 0], ["Pt", "1b", 0.5, 0.5, 0], ["Pt", "2g", 0, 0.5, 0.6479], ["Zn", "1c", 0.5, 0.5, 0.5], ["Zn", "2g", 0, 0.5, 0.8718], ["In", "1d", 0, 0, 0.5]], "relaxed_in": "r²SCAN", "before_relaxation": {"source": "a calculated one from the Alexandria database", "space_group": "P-4m2", "cell": {"a": 4.199, "c": 11.198}, "sites": [["Ca", "2g", 0, 0.5, 0.2314], ["Pt", "1a", 0, 0, 0], ["Pt", "1b", 0.5, 0.5, 0], ["Pt", "2g", 0, 0.5, 0.6489], ["Zn", "1c", 0.5, 0.5, 0.5], ["Zn", "2g", 0, 0.5, 0.8706], ["In", "1d", 0, 0, 0.5]]}}, "notes_on_the_results": {"notes": ["No lower state came from starting with parallel spins."]}, "run_times": {"relaxation_and_ground_state": ["The learned potential PET-MAD, first guess at the structure, which DFT may not use (10 atoms): 13 s on 4 vCPUs (AMD EPYC).", "Our DFT code, r²SCAN single point, 5 runs (10 atoms): from 8 s (196 k-points, light settings) to 14 s (432 k-points) on 4 vCPUs (AMD EPYC), summing to 57 s.", "Our DFT code, r²SCAN relaxation (10 atoms, 196 k-points, 5 steps): 15 s on 4 vCPUs (AMD EPYC).", "Our DFT code, r²SCAN relaxation (10 atoms, 432 k-points, 4 steps): 14 s on 16 vCPUs (AMD EPYC).", "Our DFT code, r²SCAN single point with band energies (10 atoms, 256 k-points, bands at 115 k-points): 15 s on 16 vCPUs (AMD EPYC).", "Our DFT code, r²SCAN single point with density of states (10 atoms, 147 k-points, 1,176-point k-mesh for the density of states): 15 s on 16 vCPUs (AMD EPYC).", "Our DFT code, r²SCAN+SOC single point with density of states (10 atoms, 147 k-points, 1,176-point k-mesh for the density of states): 40 s on 16 vCPUs (AMD EPYC).", "Together these used 28 vCPU-minutes."]}}